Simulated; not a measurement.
{"title": "Selective deposition: H₂ [hydrogen] on what RuCp₂ [bis(cyclopentadienyl)ruthenium] leaves on amorphous Al₂O₃ with 7.2 OH per nm²", "notation": "A star marks what is bound to the surface. Cp is cyclopentadienyl. Where an atom is called the face's, it may be the fragment's.", "series": [{"series": "Selective deposition: H₂ [hydrogen] on what RuCp₂ [bis(cyclopentadienyl)ruthenium] leaves on each surface", "what_changes": "the surface"}, {"series": "Selective deposition: H₂ [hydrogen] on what each precursor leaves on amorphous Al₂O₃ with 7.2 OH per nm²", "what_changes": "the precursor"}, {"series": "Selective deposition: each co-reactant on what RuCp₂ [bis(cyclopentadienyl)ruthenium] leaves on amorphous Al₂O₃ with 7.2 OH per nm²", "what_changes": "the co-reactant"}], "method": {"slab": "The slab was cut from a glass that the learned potential PET-MAD-S 1.6 quenched from the melt, and that r²SCAN+rVV10 relaxed to zero stress. Its lower part is held, and carries three split water molecules. That potential placed the water, and annealed the slab, and r²SCAN+rVV10 then chose among several forms. It carries the product of the fastest first reaction that was found, O–H* + RuCp₂ → O–Ru(C₅H₅)* + CpH. For this record DFT relaxed all but the 52 held atoms of the slab's 121 (Al₃₆RuC₅H₁₈O₆₁), in a periodic cell of 10.36 by 10.70 Å at 90° (1.11 nm²) that is 27.5 Å high.", "dft": "Plane-wave PAW DFT in our DFT code, with a cutoff of 540 eV (around which the plane waves fade out), the Γ point alone, Gaussian smearing of 0.01 eV and a dipole correction. Each gas is one molecule in a box, at the same cutoff. Structures were converged on r²SCAN+rVV10's own forces, to 0.03 eV/Å unless a doubt says otherwise, by our optimiser, in which a learned potential only chooses the next point. Each energy is then a single point with a search for lower electronic states, magnetic ones included. The values in HSE06-D3(BJ), optB88-vdW, rev-vdW-DF2 and ωB97M-V are such single points on r²SCAN+rVV10's structures, and not those methods' own minima or saddles. VASP 6.6.1 repeated r²SCAN+rVV10's single points, with its own PAW datasets and a cutoff of 600 eV.", "search_for_poses": "The bound state is the lowest unreacted one that the searches for reactions met, so only places near the reacting sites were tried.", "search_for_reactions": "The sorts of reaction were chosen by rule, from the molecule's groups and the face's sites. Each was searched with the potential PET-MAD (PET-MAD-S 1.6, learned from r²SCAN without spin), with D3(BJ) added, from many docked starts at a few sites of each kind, by climbing from half-made bonds and by driving them. A second search with a learned potential proposed further paths. DFT followed the likeliest paths of the likeliest sorts, going by their tops and by how firmly their products are held. A product is its own path's, and a lower one may lie at another site. A saddle has a negative curvature in DFT, and was followed down on both sides. No barrier was searched for between the gas, the bound state and a path's own start. A lower path, or another reaction altogether, may exist.", "warnings": "The optimiser's points go through the program's interface for dynamics, which can warn of a trajectory's energy whenever the search jumps to an unrelated structure. A real change of electronic state at a given structure shows against its single point, and is then listed as a doubt.", "states": "All of these are r²SCAN+rVV10's, unless a key names another method. An atom's number is its place in the cell, and a bonded neighbour is any atom within about 1.3 times the sum of the covalent radii, which at a saddle can be a mere contact. Energies count from the surface before the step, with any arriving gas far away. An imaginary wavenumber is from DFT's curvature along a direction that the optimiser's model gave, so its size is a lower limit. Atoms' moments are Hirshfeld's. A slab's gap and edges are those of the whole thin slab at its k-points, surface states and underside included, so they aren't the material's own. Where a molecule has no bound empty level, its LUMO is a state of its box. The dipole is the whole cell's, and is positive where its positive end is on top. Lists of vibrations hold the other atoms still, and so can give a smaller imaginary one. Positions are those of the molecule and the atoms that hold it, with the vacuum along +z."}, "known_errors": ["This method's transition states missed our check against measurements: r²SCAN+rVV10 put 18 of 19, mostly of small molecules on silicon and metals, lower against the gas than experiments do, and was off by 0.38 eV on average (76% of their mean size, or 3.7 decades in a rate at 250 °C), and rev-vdW-DF2 by 0.30 eV (59%). A second check judged r²SCAN+rVV10's mean errors by pass marks that we fixed beforehand. Its measurements are mostly of small molecules, and its desorptions mostly of weakly bound ones, near 200 K. The 55 free-energy barriers to desorption from metals were 22% off, mostly too high, which passes, but is no better than guessing one value for all (rev-vdW-DF2 was 30% off, mostly too low, and misses). Without Au and Ag r²SCAN+rVV10's error is 32%, which would miss. The 31 on bare oxides and graphite were 18% off, which passes (rev-vdW-DF2 was 29% off, and misses). The 20 prefactors of desorption were 1.5 decades off, mostly too high, which only just passes, but is no better than guessing one value for all. The 16 free-energy barriers to a first reaction on metals were 26% off, mostly too low, which misses (rev-vdW-DF2 was 26% off, mostly too low, and misses). The 14 free-energy barriers to a layer's decomposition on metals were 51% off, mostly too high, which misses, and is no better than guessing one value for all (rev-vdW-DF2 was 50% off, and misses). The worst was four times too high, in a perfect layer that left its fragments no free site, and 3 more layers gave no value. The 10 chances that a precursor reacts at a collision were 4.2 decades off, too high in 8, which misses, and is no better than guessing one value for all (rev-vdW-DF2 was 4.0 decades off, too high in 8, and misses). About half of those references are our estimates from the dose that saturates a face, whereas the calculation is for its best site. The 12 chances that H₂ or CH₄ reacts at a collision with a metal were 1.6 decades off, too high in 12, which passes (rev-vdW-DF2 was 1.0 decades off, too high in 10, and passes). The 43 full layers' densities were 27% off, which misses. On metals the outcome was right for 42 of 43 molecules that react on heating, and 18 of 27 that leave whole, which misses. Another 5 of its slowest cases hadn't ended. No rate was checked for a precursor of Mo, Ru or Hf, on a native oxide, or for any precursor on a layer.", "In r²SCAN+rVV10, 39 bound states moved by 0.02 eV on average (1% of the binding), and by 0.2 eV at most. The tops of 34 fastest reactions moved by 0.11 eV (11% of the barrier): four were lower by 0.1 to 0.5 eV, and three were higher, the worst by 0.8 and 1.2 eV. Once a slower reaction's top fell by 0.5 eV, which made it the fastest. Both searches share their potentials and their rules for sites, so they can miss the same path.", "Outside the rates, energies are electronic ones, extrapolated to no smearing, with no zero-point, thermal or entropy terms and no spin–orbit coupling. They hold for this slab and coverage, and the slab's size wasn't varied for this case.", "The face is one ideal slab, without steps, defects or impurities other than any that its description names, and it carries one such molecule in each cell.", "These are calculated steps on ideal slabs, and no forecast of whether or where a film grows, even where the methods agree. A rule that we built on such steps called 22 of 50 published cases of selective deposition rightly (44%), where always saying “no selectivity” gets 25.", "The Al₂O₃ slab isn't in its lowest form. The values here count from the slab as it was prepared, unless they say otherwise."], "doubts": ["This is one patch of 1.1 nm² of one glass, whose sites differ from each other and from other patches'.", "Some of these results are doubtful; see the notes after them."], "binding": {"value": {"quantity": "adsorption energy, which is negative where it binds. With its sign turned it's the barrier to desorption, if none lies in the way of adsorption", "eV": {"r²SCAN+rVV10": -0.22, "HSE06-D3(BJ)": -0.18, "optB88-vdW": -0.12, "rev-vdW-DF2": -0.14, "ωB97M-V": -0.19, "r²SCAN+rVV10 in VASP": -0.22}, "agreement": "The slab's 5 methods with dispersion agree on the sign, and span 0.10 eV, or 45% of r²SCAN+rVV10's value."}, "held_by": "2 bonds between its H and the face's Ru", "shortest_distances_Å": {"its H to the face's Ru": 1.68}, "its_most_stretched_bond": "H–H, by 20%", "states": {"the surface alone": {"bonded_neighbours_Å": {"Ru111": "O100 2.07, O86 2.24, C112 2.09, C113 2.09, C114 2.10, C116 2.10, C115 2.15"}, "bader_charges_e": {"Ru111": 0.82}, "gap_eV": {"r²SCAN+rVV10": 2.16, "HSE06-D3(BJ)": 3.52}, "band_edges_from_the_vacuum_eV": {"r²SCAN+rVV10": {"highest_filled": -4.74, "lowest_empty": -2.58}, "HSE06-D3(BJ)": {"highest_filled": -5.55, "lowest_empty": -2.02}}, "dipole_e_Å": -0.17}, "the free molecule": {"bonded_neighbours_Å": {"H122": "H123 0.74", "H123": "H122 0.74"}, "bader_charges_e": {"H122": 0.0, "H123": 0.0}, "homo_lumo_gap_eV": {"r²SCAN+rVV10": 10.91, "HSE06-D3(BJ)": 11.49}}, "the bound molecule": {"bonded_neighbours_Å": {"Ru111": "H123 1.68, H122 1.73, O100 2.09, C113 2.11, C114 2.11, C115 2.18, C112 2.19, C116 2.21", "H122": "H123 0.89, Ru111 1.73", "H123": "H122 0.89, Ru111 1.68"}, "bader_charges_e": {"Ru111": 0.84, "H122": -0.07, "H123": 0.02, "sum over the atoms from the gas": -0.05}, "gap_eV": {"r²SCAN+rVV10": 2.72, "HSE06-D3(BJ)": 3.98}, "dipole_e_Å": -0.01}}, "vibrations": {"method": "r²SCAN+rVV10, harmonic, with imaginary wavenumbers written as negative", "moving_atoms": "H2", "zero_point_energy_less_the_reactants_eV": 0.16, "wavenumbers_per_cm": [2600, 1809, 995, 698, 504, 458]}, "positions_Å": "Ru111 5.45 1.77 16.98; H122 5.30 0.06 16.75; H123 5.75 0.20 17.50"}, "reactions": [{"sort": "scission of its H–H bond across the fragment's bond to the face", "equation": "Ru(C₅H₅)* + H₂ → RuH(C₅H₅)* + H*, with that H on an atom that held the fragment", "reacting_bonds": {"where_the_path's_search_began": "with its hydrogen going to an O atom bonded to two Al and one Ru", "bonds_to_form": ["H123–O100", "Ru111–H122"], "bonds_to_break": ["H122–H123"], "bonds_free_to_break_or_stay": ["Ru111–O100"]}, "outcome": "One saddle was found on the path.", "values": [{"quantity": "barrier, from the bound molecule to the highest saddle", "eV": {"r²SCAN+rVV10": 1.04, "HSE06-D3(BJ)": 1.0, "optB88-vdW": 1.03, "rev-vdW-DF2": 1.0, "ωB97M-V": 1.11, "r²SCAN+rVV10 in VASP": 1.04}, "agreement": "The slab's 5 methods with dispersion span 0.11 eV, or 11% of r²SCAN+rVV10's value."}, {"quantity": "energy of the highest saddle, from the reactants apart", "eV": {"r²SCAN+rVV10": 0.82, "HSE06-D3(BJ)": 0.82, "optB88-vdW": 0.92, "rev-vdW-DF2": 0.86, "ωB97M-V": 0.92, "r²SCAN+rVV10 in VASP": 0.82}, "agreement": "The slab's 5 methods with dispersion agree on the sign, and span 0.10 eV, or 12% of r²SCAN+rVV10's value."}, {"quantity": "reaction energy with all the products on the surface, from the reactants apart", "eV": {"r²SCAN+rVV10": 0.13, "HSE06-D3(BJ)": 0.03, "optB88-vdW": 0.29, "rev-vdW-DF2": 0.23, "ωB97M-V": 0.1, "r²SCAN+rVV10 in VASP": 0.13}, "agreement": "The slab's 5 methods with dispersion agree on the sign, and span 0.26 eV, or 200% of r²SCAN+rVV10's value."}], "states": [{"state": "the path's start", "is": "a minimum", "energy_eV": -0.22, "lengths_Å": {"H123–O100": 2.49, "Ru111–H122": 1.73, "H122–H123": 0.89, "Ru111–O100": 2.09}, "bonded_neighbours_Å": {"O100": "Al84 1.78, Al75 1.80, Ru111 2.09", "Ru111": "H123 1.68, H122 1.73, O100 2.09, C113 2.11, C114 2.11, C115 2.18, C112 2.19, C116 2.21", "H122": "H123 0.89, Ru111 1.73", "H123": "H122 0.89, Ru111 1.68"}, "bader_charges_e": {"O100": -1.56, "Ru111": 0.84, "H122": -0.07, "H123": 0.02, "sum over the atoms from the gas": -0.05}, "gap_eV": {"r²SCAN+rVV10": 2.72, "HSE06-D3(BJ)": 3.98}, "dipole_e_Å": -0.01, "other_bonds_since_the_reactants": "Ru111–H123 formed"}, {"state": "the saddle", "is": "a saddle", "energy_eV": 0.82, "lengths_Å": {"H123–O100": 1.23, "Ru111–H122": 1.71, "H122–H123": 1.11, "Ru111–O100": 2.47}, "angles_deg": {"H122–H123–O100": 160, "Ru111–O100–H123": 44, "H123–H122–Ru111": 77, "O100–Ru111–H122": 64}, "imaginary_wavenumber_per_cm": 879, "bonded_neighbours_Å": {"O100": "H123 1.23, Al84 1.83, Al75 1.84", "Ru111": "H122 1.71, H123 1.81, C114 2.10, C113 2.11, C115 2.12, C112 2.16, C116 2.20, O86 2.34", "H122": "Ru111 1.71", "H123": "O100 1.23, Ru111 1.81"}, "bader_charges_e": {"O100": -1.51, "Ru111": 0.69, "H122": -0.31, "H123": 0.39, "sum over the atoms from the gas": 0.08}, "gap_eV": {"r²SCAN+rVV10": 2.29, "HSE06-D3(BJ)": 3.51}, "dipole_e_Å": -0.18}, {"state": "the path's end", "is": "a minimum", "energy_eV": 0.13, "lengths_Å": {"H123–O100": 0.97, "Ru111–H122": 1.66, "H122–H123": 2.8, "Ru111–O100": 2.35}, "bonded_neighbours_Å": {"O100": "H123 0.97, Al84 1.89, Al75 1.98, Ru111 2.35", "Ru111": "H122 1.66, C114 2.10, C113 2.12, C115 2.12, C116 2.19, C112 2.19, O86 2.25, O100 2.35", "H122": "Ru111 1.66, Al83 1.93", "H123": "O100 0.97"}, "bader_charges_e": {"O100": -1.45, "Ru111": 0.67, "H122": -0.47, "H123": 0.61, "sum over the atoms from the gas": 0.14}, "gap_eV": {"r²SCAN+rVV10": 2.66, "HSE06-D3(BJ)": 3.6}, "dipole_e_Å": -0.08, "other_bonds_since_the_reactants": "Al75–O79 and Al83–H122 formed, and O74–Al83 parted"}], "vibrations_at_its_top": {"method": "r²SCAN+rVV10, harmonic, with imaginary wavenumbers written as negative", "moving_atoms": "H2AlO", "zero_point_energy_less_the_reactants_eV": 0.08, "wavenumbers_per_cm": [1867, 1567, 1075, 934, 631, 620, 558, 522, 467, 325, 236, -866]}, "positions_Å": {"the saddle": "Al75 8.97 2.46 15.95; Al84 8.14 -0.08 15.57; O100 7.48 1.45 16.32; Ru111 5.18 2.12 16.92; H122 5.52 0.45 17.00; H123 6.52 0.91 16.87", "the path's end": "Al75 9.13 2.48 15.79; Al83 5.09 0.12 14.47; Al84 8.06 -0.10 15.56; O100 7.50 1.52 16.35; Ru111 5.20 1.80 16.77; H122 5.22 0.19 16.40; H123 7.52 1.49 17.32"}}, {"sort": "transfer of its hydrogen to the fragment's C₅H₅", "equation": "Ru(C₅H₅)* + H₂ → RuH* + CpH", "reacting_bonds": {"where_the_path's_search_began": "at the grafted Ru, with the molecule's hydrogen going straight to the C₅H₅", "bonds_to_form": ["H123–C113", "Ru111–H122"], "bonds_to_break": ["H122–H123"], "bonds_free_to_break_or_stay": ["Ru111–C112", "Ru111–C113", "Ru111–C114", "Ru111–C115", "Ru111–C116"]}, "outcome": "One saddle was found on the path. The product has a lower form, which a learned potential found and DFT relaxed, and the way to it wasn't calculated.", "doubts": ["Some of these results are doubtful; see the notes after them."], "values": [{"quantity": "barrier, from the bound molecule to the highest saddle", "eV": {"r²SCAN+rVV10": 1.31, "HSE06-D3(BJ)": 1.34, "optB88-vdW": 1.22, "rev-vdW-DF2": 1.24, "ωB97M-V": 1.43, "r²SCAN+rVV10 in VASP": 1.3}, "agreement": "The slab's 5 methods with dispersion span 0.21 eV, or 16% of r²SCAN+rVV10's value."}, {"quantity": "energy of the highest saddle, from the reactants apart", "eV": {"r²SCAN+rVV10": 1.09, "HSE06-D3(BJ)": 1.16, "optB88-vdW": 1.1, "rev-vdW-DF2": 1.1, "ωB97M-V": 1.25, "r²SCAN+rVV10 in VASP": 1.09}, "agreement": "The slab's 5 methods with dispersion agree on the sign, and span 0.16 eV, or 15% of r²SCAN+rVV10's value."}, {"quantity": "reaction energy with all the products on the surface, from the reactants apart", "eV": {"r²SCAN+rVV10": 0.24, "HSE06-D3(BJ)": 0.29, "optB88-vdW": 0.28, "rev-vdW-DF2": 0.26, "ωB97M-V": 0.48, "r²SCAN+rVV10 in VASP": 0.24}, "agreement": "The slab's 5 methods with dispersion agree on the sign, and span 0.24 eV, or 100% of r²SCAN+rVV10's value."}, {"quantity": "reaction energy with the by-product in the gas, from the reactants apart", "eV": {"r²SCAN+rVV10": 3.79, "HSE06-D3(BJ)": 3.59, "optB88-vdW": 3.84, "rev-vdW-DF2": 3.9, "ωB97M-V": 3.7, "r²SCAN+rVV10 in VASP": 3.82}, "agreement": "The slab's 5 methods with dispersion agree on the sign, and span 0.31 eV, or 8% of r²SCAN+rVV10's value."}, {"quantity": "the same, with the product in its settled form", "eV": {"r²SCAN+rVV10": 3.17, "HSE06-D3(BJ)": 2.98, "optB88-vdW": 3.31, "rev-vdW-DF2": 3.34, "ωB97M-V": 3.06, "r²SCAN+rVV10 in VASP": 3.18}, "agreement": "The slab's 5 methods with dispersion agree on the sign, and span 0.36 eV, or 11% of r²SCAN+rVV10's value."}, {"quantity": "desorption energy of the by-product, which includes the surface's relaxation afterwards, with no barrier searched for", "eV": {"r²SCAN+rVV10": 3.56, "HSE06-D3(BJ)": 3.31, "optB88-vdW": 3.57, "rev-vdW-DF2": 3.65, "ωB97M-V": 3.22, "r²SCAN+rVV10 in VASP": 3.58}, "agreement": "The slab's 5 methods with dispersion agree on the sign, and span 0.43 eV, or 12% of r²SCAN+rVV10's value."}], "notes": ["HSE06-D3(BJ)'s values are less sure, since the program warned of the settled product (dispersion reference change).", "In HSE06-D3(BJ) the atoms' moments differ much from r²SCAN+rVV10's in the surface after the step."], "states": [{"state": "the saddle", "is": "a saddle", "energy_eV": 1.09, "lengths_Å": {"H123–C113": 1.11, "Ru111–H122": 1.55, "H122–H123": 2.58, "Ru111–C112": 2.09, "Ru111–C113": 2.36, "Ru111–C114": 2.22, "Ru111–C115": 2.32, "Ru111–C116": 2.17}, "angles_deg": {"H122–H123–C113": 94, "Ru111–C113–H123": 82, "H123–H122–Ru111": 68, "C112–Ru111–H122": 78, "C113–Ru111–H122": 93, "C114–Ru111–H122": 131, "C115–Ru111–H122": 141, "C116–Ru111–H122": 107}, "imaginary_wavenumber_per_cm": 152, "bonded_neighbours_Å": {"Ru111": "H122 1.55, C112 2.09, C116 2.17, C114 2.22, C115 2.32, C113 2.36, O100 2.09, O86 2.23", "C112": "H117 1.08, C116 1.42, C113 1.51, Ru111 2.09", "C113": "H118 1.10, H123 1.11, C112 1.51, C114 1.53, Ru111 2.36", "C114": "H119 1.08, C115 1.39, C113 1.53, Ru111 2.22", "C115": "H120 1.09, C114 1.39, C116 1.44, Ru111 2.32", "C116": "H121 1.08, C112 1.42, C115 1.44, Ru111 2.17", "H122": "Ru111 1.55", "H123": "C113 1.11"}, "bader_charges_e": {"Ru111": 0.82, "C112": -0.09, "C113": -0.03, "C114": -0.16, "C115": -0.11, "C116": -0.1, "H122": -0.09, "H123": 0.02}, "gap_eV": {"r²SCAN+rVV10": 1.42, "HSE06-D3(BJ)": 2.7}, "dipole_e_Å": 0.03}, {"state": "the path's end", "is": "a minimum", "energy_eV": 0.24, "lengths_Å": {"H123–C113": 1.09, "Ru111–H122": 1.53, "H122–H123": 2.08, "Ru111–C112": 2.21, "Ru111–C113": 2.72, "Ru111–C114": 2.15, "Ru111–C115": 2.08, "Ru111–C116": 2.12}, "bonded_neighbours_Å": {"Ru111": "H122 1.53, O100 2.06, O86 2.28, C115 2.08, C116 2.12, C114 2.15, C112 2.21", "C112": "H117 1.08, C116 1.41, C113 1.52, Ru111 2.21", "C113": "H123 1.09, H118 1.10, C114 1.52, C112 1.52", "C114": "H119 1.08, C115 1.42, C113 1.52, Ru111 2.15", "C115": "H120 1.08, C114 1.42, C116 1.45, Ru111 2.08", "C116": "H121 1.08, C112 1.41, C115 1.45, Ru111 2.12", "H122": "Ru111 1.53", "H123": "C113 1.09"}, "bader_charges_e": {"Ru111": 0.81, "C112": -0.09, "C113": 0.08, "C114": -0.08, "C115": -0.13, "C116": -0.14, "H122": -0.04, "H123": 0.0}, "gap_eV": {"r²SCAN+rVV10": 1.85, "HSE06-D3(BJ)": 3.17}, "dipole_e_Å": -0.13}, {"state": "the surface after the step", "is": "a minimum", "lengths_Å": {"Ru111–H122": 1.55}, "bonded_neighbours_Å": {"Ru111": "H122 1.55, O100 1.97, O86 2.18", "H122": "Ru111 1.55"}, "bader_charges_e": {"Ru111": 0.68, "H122": -0.12}, "gap_eV": {"r²SCAN+rVV10": 1.86, "HSE06-D3(BJ)": 2.94}, "band_edges_from_the_vacuum_eV": {"r²SCAN+rVV10": {"highest_filled": -5.02, "lowest_empty": -3.16}, "HSE06-D3(BJ)": {"highest_filled": -5.63, "lowest_empty": -2.7}}, "dipole_e_Å": -0.42}, {"state": "the settled product", "bonded_neighbours_Å": {"Ru111": "H122 1.58, O100 2.02, O81 2.19", "H122": "Ru111 1.58"}, "bader_charges_e": {"Ru111": 0.77, "H122": -0.21}, "moments_muB": {"cell": 2.0, "Ru111": 1.81}, "gap_eV": {"r²SCAN+rVV10": 1.51, "HSE06-D3(BJ)": 3.04}, "dipole_e_Å": -0.5}], "notes_on_the_results": {"doubts": ["Another proposed path, which might be lower, came to nothing in DFT. It reacted in another way first."]}}], "rates": {"about": "Rates are by transition-state theory, from each named method's energies on r²SCAN+rVV10's structures, with a value for each temperature. The spread is the range of the methods' logarithms. rev-vdW-DF2 and optB88-vdW are close kin, so their agreement shows little. Gases are ideal, with their translation, rigid rotation, symmetry number and spin. Calculated vibrations are r²SCAN+rVV10's harmonic ones, of the whole molecule and of the surface's light atoms that it engages. A small imaginary one counts as real, and any under 50 cm⁻¹ is raised to that. Estimated vibrations come from a rule of ours, which turns a gas's rigid motions into soft vibrations and is fitted to calculated ones, so their prefactors are only typical ones. On 919 calculated states, most of them outside that fit, it misses the free energy's thermal part by 12% on average (about 13-fold in a rate at 280 °C), and by far more with bulky ligands, so it's shifted to match a like calculated state where there is one. Where H₂ meets a precursor's fragment, the estimate for a top or an added product is instead the median of the like calculated ones, which misses those by 7% on average. Every site is taken to cover 0.2 nm², to match the calculated one, to ignore its neighbours and to trap each molecule that strikes it while it's empty. Desorption follows from that by detailed balance. “At once” marks a constant over kT/h, about 10¹³ s⁻¹, where this theory fails and no spread is given. A reaction's rate is how fast an unreacted site is converted for good, if that were its only reaction. A product can fall back until its by-product leaves, or until a further step uses it up, which is assumed to take a second. Only the time that a site spends unreacted is counted, so a rate can exceed that step's. The rate includes the wait for a molecule, so it can't exceed the collisions, and methods that all reach that limit may still differ on the barrier. Tunnelling, other conformers and a weakly bound molecule's free gliding are left out, so the spread isn't the whole error. These are single steps on an ideal face, and not rates of growth.", "celsius": [150, 250, 350, 450], "gas_pressure_Pa": 10, "log10_collisions_with_a_site_per_second": [5.3, 5.2, 5.2, 5.1], "the_whole_molecule": {"vibrations": "calculated", "entropy_of_adsorption_J_per_mol_K_at_250_C_and_1_bar": -127, "desorption": {"log10_rate_constant_per_second": {"r²SCAN+rVV10": ["at once", "at once", "at once", "at once"], "rev-vdW-DF2": ["at once", "at once", "at once", "at once"], "optB88-vdW": ["at once", "at once", "at once", "at once"], "HSE06-D3(BJ)": ["at once", "at once", "at once", "at once"], "ωB97M-V": ["at once", "at once", "at once", "at once"]}}, "log10_share_of_sites_taken_if_it_did_not_react": {"r²SCAN+rVV10": [-9.0, -9.3, -9.5, -9.6], "rev-vdW-DF2": [-9.8, -10.0, -10.1, -10.2], "optB88-vdW": [-10.1, -10.2, -10.3, -10.3], "HSE06-D3(BJ)": [-9.4, -9.6, -9.8, -9.9], "ωB97M-V": [-9.3, -9.5, -9.7, -9.8], "spread": [1.1, 0.9, 0.8, 0.7]}}, "reactions": [{"equation": "Ru(C₅H₅)* + H₂ → RuH(C₅H₅)* + H*, with that H on an atom that held the fragment", "note": "By r²SCAN+rVV10 at 150 °C its product mostly falls back, so its rate rests on the assumed further step, and would be higher if that is quicker.", "vibrations": "calculated", "over_its_transition_state_from_the_bound_molecule": {"log10_prefactor_per_second_at_250_C": 13.2, "arrhenius_activation_energy_eV_at_250_C": {"r²SCAN+rVV10": 0.98, "rev-vdW-DF2": 0.95, "optB88-vdW": 0.98, "HSE06-D3(BJ)": 0.94, "ωB97M-V": 1.06}, "log10_rate_constant_per_second": {"r²SCAN+rVV10": [1.4, 3.7, 5.2, 6.3], "rev-vdW-DF2": [1.9, 4.1, 5.5, 6.6], "optB88-vdW": [1.5, 3.8, 5.3, 6.4], "HSE06-D3(BJ)": [1.9, 4.1, 5.5, 6.6], "ωB97M-V": [0.6, 3.0, 4.6, 5.8], "spread": [1.3, 1.1, 0.9, 0.8]}}, "log10_reverse_rate_constant_per_second": {"r²SCAN+rVV10": [6.5, 7.8, 8.7, 9.3], "rev-vdW-DF2": [7.4, 8.5, 9.2, 9.8], "optB88-vdW": [7.4, 8.5, 9.2, 9.8], "HSE06-D3(BJ)": [5.5, 7.0, 8.0, 8.7], "ωB97M-V": [5.1, 6.6, 7.7, 8.5], "spread": [2.3, 1.9, 1.5, 1.3]}, "log10_rate_of_first_reaching_its_product_per_site_per_second": {"r²SCAN+rVV10": [-7.5, -5.6, -4.3, -3.3], "rev-vdW-DF2": [-7.9, -5.9, -4.6, -3.6], "optB88-vdW": [-8.6, -6.5, -5.0, -4.0], "HSE06-D3(BJ)": [-7.4, -5.5, -4.2, -3.3], "ωB97M-V": [-8.7, -6.5, -5.1, -4.0], "spread": [1.3, 1.0, 0.9, 0.7]}, "log10_rate_per_site_per_second_if_it_were_the_only_reaction": {"r²SCAN+rVV10": [-14.1, -13.4, -13.0, -12.7], "rev-vdW-DF2": [-15.3, -14.4, -13.8, -13.4], "optB88-vdW": [-16.0, -15.0, -14.3, -13.8], "HSE06-D3(BJ)": [-12.9, -12.5, -12.2, -12.0], "ωB97M-V": [-13.8, -13.2, -12.8, -12.5], "spread": [3.1, 2.5, 2.1, 1.8]}}, {"equation": "Ru(C₅H₅)* + H₂ → RuH* + CpH", "note": "By r²SCAN+rVV10 at 150 °C its product mostly falls back, so its rate rests on the assumed further step, and would be higher if that is quicker.", "vibrations": "calculated and estimated", "over_its_transition_state_from_the_bound_molecule": {"log10_prefactor_per_second_at_250_C": 13.2, "log10_rate_constant_per_second": {"r²SCAN+rVV10": [-2.0, 0.9, 2.9, 4.3], "rev-vdW-DF2": [-1.2, 1.5, 3.4, 4.8], "optB88-vdW": [-0.9, 1.8, 3.6, 4.9], "HSE06-D3(BJ)": [-2.4, 0.5, 2.6, 4.1], "ωB97M-V": [-3.5, -0.3, 1.8, 3.4], "spread": [2.6, 2.1, 1.8, 1.5]}}, "log10_rate_per_site_per_second_if_it_were_the_only_reaction": {"r²SCAN+rVV10": [-15.1, -14.4, -14.0, -13.7], "rev-vdW-DF2": [-15.4, -14.6, -14.2, -13.8], "optB88-vdW": [-15.6, -14.8, -14.3, -13.9], "HSE06-D3(BJ)": [-15.7, -14.9, -14.4, -14.0], "ωB97M-V": [-18.1, -16.8, -16.0, -15.4], "spread": [3.0, 2.4, 2.0, 1.7]}}]}, "notes_on_the_results": {"doubts": ["The fragment is taken as given. By r²SCAN+rVV10 at 250 °C and 10 Pa it forms at 10^-13.0 s⁻¹ for each site.", "The bound molecule has a bond far longer than in the gas (H–H, by 20%), so it's only loosely called whole.", "D3's coefficients for Ru switch near these structures, by a step of about 0.12 eV for each such atom, so HSE06-D3(BJ)'s values are less sure."]}, "run_times": ["r²SCAN+rVV10 relaxation in our DFT code, with the learned potential PET-MAD choosing the steps, 11 runs (112 to 123 atoms): 67 to 602 s each on 16 vCPUs (AMD EPYC, Intel Xeon).", "r²SCAN+rVV10 single point in our DFT code, with a search for lower electronic states, 17 runs (112 to 123 atoms): 81 to 648 s each on 16 vCPUs (AMD EPYC, Intel Xeon).", "r²SCAN+rVV10 relaxation of a molecule in our DFT code, with the learned potential PET-MAD choosing the steps, 2 runs (2 to 11 atoms): 13 to 29 s each on 8 vCPUs (AMD EPYC).", "r²SCAN+rVV10 single point of a molecule in our DFT code, with a search for lower electronic states, 2 runs (2 to 11 atoms): 18 to 37 s each on 8 vCPUs (AMD EPYC).", "search for the step's paths with the learned potential PET-MAD and D3(BJ), 2 runs (123 atoms): 4,141 to 4,469 s each on 16 vCPUs (Intel Xeon).", "first guesses at the step's saddles with the learned potential PET-MAD and D3(BJ), 2 runs (123 atoms): 422 to 440 s each on 16 vCPUs (Intel Xeon).", "searches for saddles and their ends with a learned potential, and not DFT, 6 runs (123 atoms): 14 to 348 s each on one shared H100.", "checks of the proposed structures with the learned potential PET-MAD and D3(BJ), 2 runs (123 atoms): 619 to 836 s each on 8 vCPUs (AMD EPYC, Intel Xeon).", "r²SCAN+rVV10 search for saddles and their ends in our DFT code, with the learned potential PET-MAD choosing the steps, 2 runs (123 atoms): 888 to 5,587 s each on 32 vCPUs (AMD EPYC).", "anneals by molecular dynamics, and relaxations with a learned potential, and not DFT, 2 runs (112 to 123 atoms): 52 to 64 s each on one shared H100.", "rev-vdW-DF2 single point of a molecule in our DFT code, with a search for lower electronic states, 2 runs (2 to 11 atoms): 10 to 55 s each on 8 vCPUs (AMD EPYC, Intel Xeon).", "optB88-vdW single point of a molecule in our DFT code, with a search for lower electronic states, 2 runs (2 to 11 atoms): 10 to 22 s each on 8 vCPUs (AMD EPYC).", "HSE06-D3(BJ) single point of a molecule in our DFT code, with a search for lower electronic states, 2 runs (2 to 11 atoms): 9 to 64 s each on 8 vCPUs (AMD EPYC, Intel Xeon).", "ωB97M-V single point of a molecule in our DFT code, with a search for lower electronic states, 2 runs (2 to 11 atoms): 25 to 162 s each on 8 vCPUs (AMD EPYC, Intel Xeon).", "rev-vdW-DF2 single point in our DFT code, with a search for lower electronic states, 2 runs (112 to 121 atoms): 36 to 280 s each on 16 vCPUs (AMD EPYC, Intel Xeon).", "optB88-vdW single point in our DFT code, with a search for lower electronic states, 2 runs (112 to 121 atoms): 36 to 432 s each on 16 vCPUs (AMD EPYC, Intel Xeon).", "HSE06-D3(BJ) single point in our DFT code, with a search for lower electronic states, 2 runs (112 to 121 atoms): 375 to 577 s each on 16 vCPUs (AMD EPYC, Intel Xeon).", "ωB97M-V single point in our DFT code, with a search for lower electronic states, 2 runs (112 to 121 atoms): 1,183 to 1,429 s each on 16 vCPUs (AMD EPYC).", "rev-vdW-DF2 single points on 3 structures in our DFT code, with a search for lower electronic states (123 atoms): 283 s on 16 vCPUs (Intel Xeon).", "optB88-vdW single points on 3 structures in our DFT code, with a search for lower electronic states (123 atoms): 170 s on 16 vCPUs (Intel Xeon).", "HSE06-D3(BJ) single points on 3 structures in our DFT code, with a search for lower electronic states (123 atoms): 431 s on 16 vCPUs (AMD EPYC).", "ωB97M-V single points on 3 structures in our DFT code, with a search for lower electronic states (123 atoms): 2,529 s on 16 vCPUs (AMD EPYC).", "rev-vdW-DF2 single points on 4 structures in our DFT code, with a search for lower electronic states (123 atoms): 809 s on 16 vCPUs (AMD EPYC).", "optB88-vdW single points on 4 structures in our DFT code, with a search for lower electronic states (123 atoms): 327 s on 16 vCPUs (AMD EPYC).", "HSE06-D3(BJ) single points on 4 structures in our DFT code, with a search for lower electronic states (123 atoms): 1,589 s on 16 vCPUs (AMD EPYC).", "ωB97M-V single points on 4 structures in our DFT code, with a search for lower electronic states (123 atoms): 6,692 s on 16 vCPUs (AMD EPYC).", "r²SCAN+rVV10 force constants by finite differences in our DFT code, 5 runs (121 to 123 atoms): 65 to 215 s each on 16 vCPUs (AMD EPYC, Intel Xeon).", "r²SCAN+rVV10 force constants by finite differences in our DFT code (2 atoms): 25 s on 8 vCPUs (AMD EPYC)."]}